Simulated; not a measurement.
{"formula": "Na4SnTe4", "space_group": "P2_12_12_1", "property": "orbital make-up of the electronic states", "method": {"name": "r²SCAN+rVV10, with Löwdin's projections of the states", "program": "our DFT code", "known_error": "In our tests on 61 crystals, our DFT code and VASP agreed within 0.05 eV on a centre and 1 point on a share nine times in ten, but another choice of orbitals often changes a share by 10 to 60% of itself, and typically moves a centre by 0.1 eV, or by 0.3 for an early metal's d and 0.7 for a metal's p."}, "notes": ["Our DFT code projects the states on free atoms' orbitals, made orthogonal by Löwdin's method, and our own script averages over energy, so counts and shares are approximate.", "A shell's centre is the mean energy of the middle 80% of its filled states, over all its element's atoms, and its marks are the means around their 10% and 90% points. Its count includes its share of the bonds, so a formally empty shell has one too.", "Energies are from the valence-band top, and states are counted down to −17 eV. A shell may have gaps between its marks, so its centre is a mean and needn't be a level. Weight in a distant band can pull a mark far out, and the centre too.", "The shares of the highest filled and the lowest empty state are means over any states that are degenerate with them. Those within 0.3 eV can differ, since a flatter band nearby can outweigh that state.", "The rest of the states lies in shells that aren't named, such as most elements' outer s, or in no orbital, as between the atoms. Most metals' empty p shells aren't projected on, so their neighbours' counts and shares take in part of that weight.", "These states are calculated without spin–orbit coupling, which would split Sn 5p and Te 5p.", "The remaining notes are on the crystal's structure and ground state.", "The gap in r²SCAN+rVV10 is typically 20 to 30% too narrow, by our tests."], "values": {"filled_shells": {"Sn 5s": {"electrons_per_atom": 1.3, "centre_eV": -7.66, "lower_mark_eV": -11.2, "upper_mark_eV": -6.1}, "Sn 5p": {"electrons_per_atom": 2.3, "centre_eV": null, "lower_mark_eV": null, "upper_mark_eV": -1.9}, "Te 5s": {"electrons_per_atom": 1.8, "centre_eV": -10.21, "lower_mark_eV": -11.1, "upper_mark_eV": -7.6}, "Te 5p": {"electrons_per_atom": 4.8, "centre_eV": -1.48, "lower_mark_eV": -3.3, "upper_mark_eV": -0.4}}, "shares_within_0.3_eV_of_the_valence_band_top_percent": {"Te 5p": 97, "the rest": 2}, "shares_within_0.3_eV_of_the_conduction_band_bottom_percent": {"Te 5p": 58, "Sn 5s": 28, "Te 5s": 2, "Sn 5p": 1, "the rest": 11}, "shares_of_the_highest_filled_state_percent": {"Te 5p": 98, "the rest": 1}, "shares_of_the_lowest_empty_state_percent": {"Te 5p": 58, "Sn 5s": 30, "Te 5s": 1, "the rest": 11}}, "structure": {"cell": {"a": 8.535, "b": 8.765, "c": 15.194}, "sites": [["Na", "4a", 0.0179, 0.0374, 0.0839], ["Na", "4a", 0.1236, 0.6396, 0.87], ["Na", "4a", 0.1296, 0.7643, 0.6346], ["Na", "4a", 0.1688, 0.6286, 0.132], ["Sn", "4a", 0.2188, 0.9305, 0.3733], ["Te", "4a", 0.02, 0.3436, 0.2381], ["Te", "4a", 0.0165, 0.9578, 0.7905], ["Te", "4a", 0.1454, 0.161, 0.4908], ["Te", "4a", 0.1855, 0.3212, 0.968]], "relaxed_in": "r²SCAN+rVV10", "starting_structure": "a measured one from the Crystallography Open Database"}, "ground_state": {"method": "r²SCAN+rVV10", "program": "our DFT code", "energy_above_hull_meV_per_atom": 0, "magnetic_order": "none"}, "notes_on_the_results": {"notes": ["Part of Sn 5p lies far down, among the s bands, which pull its lower mark down to −10.2 eV, and can pull its centre too, which comes out at −4.12 eV, so neither is given as a value."]}, "run_times": {"this_property": ["Our DFT code, r²SCAN+rVV10 single point with density of states (36 atoms, 3×3×3 k-mesh, 196-point k-mesh for the density of states): 5.9 min on 16 vCPUs (AMD EPYC)."]}}